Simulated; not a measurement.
{"formula": "Li4SeO5", "space_group": "C2/c", "property": "point defect", "of": {"defect": "Zn on Li's site", "site": ["Li", "8f", 0.1984, 0.3354, 0.1464]}, "method": {"name": "r²SCAN supercell at one k-point, searched from several starting structures in PBEsol, relaxed in VASP, given its energies by single points in our DFT code, corrected for its size, and set against HSE06's band edges", "program": "VASP 6.6.1 for the supercells' structures, with our DFT code for their energies, our DFT code for the band edges and the permittivity, and pydefect 0.10.1 for the correction", "known_error": "Twenty donors' levels were 0.15 eV from measured ones on average, but the seven deeper than 0.1 eV were 0.4 off and the worst 1.4; formation energies were 0.5 eV off for Schottky and Frenkel pairs, nearly all in halides, and a like calculation of neutral oxygen vacancies was 0.8 eV off. All those tests but the oxygen vacancies' had VASP's energies for the supercells, and not our DFT code's. The cells weren't relaxed again in our DFT code, which would usually change the energies only slightly. A capture's relaxation and emission peak are more sensitive to that."}, "notes": ["Charges from +1 to −1 were calculated, in a supercell of 80 atoms whose images lie 9.7 Å apart. There, at one mean-value k-point, away from Γ, VASP relaxed twelve defect structures with PBEsol, and then, with r²SCAN, the best at each charge that the defect held. A relaxation stops, often at its first step in the second functional, once it is predicted to gain under 4 meV more in the first or 8 meV in the second, and that gain is counted. One that runs out of steps may have up to 50 meV left. The size correction (after Kumagai and Oba) uses a static permittivity of 5.8 to 12.8 by axis. Of two sites it is on the one that is lowest at a charge of +1, by 0.07 eV in PBEsol. Its other charges were started only there, and on another site its levels may differ.", "The remaining notes are on the crystal's structure and ground state.", "The gap in r²SCAN is typically 20 to 30% too narrow, by our tests."], "caution": "Some of these results are doubtful; see the notes after them.", "structure": {"cell": {"a": 8.692, "b": 5.725, "c": 7.797, "beta": 98.22}, "sites": [["Li", "8f", 0.1063, 0.1717, 0.4432], ["Li", "8f", 0.1984, 0.3354, 0.1464], ["Se", "4e", 0, 0.6714, 0.25], ["O", "4e", 0, 0.3711, 0.25], ["O", "8f", 0.0889, 0.1785, 0.9265], ["O", "8f", 0.178, 0.3288, 0.6596]], "relaxed_in": "r²SCAN", "starting_structure": "a calculated one from the Materials Project"}, "values": {"host_band_gap_eV": 4.81, "stable_charges": [1, -1], "further_charges_may_be_stable": true, "transition_levels": [{"charges": "+1/-1", "above_valence_band_eV": 3.35, "below_conduction_band_eV": 1.45}], "formation_energy_with_fermi_level_at_valence_band_top_eV": {"+1": -1.21, "0": 2.23, "-1": 5.5}, "formation_energy_with_fermi_level_in_mid_gap_eV": 1.19, "growth_for_these_energies": {"favours_the_defect": "most", "chemical_potentials_from_elements_at_0_K_eV": {"Zn": -2.19, "Li": -2.46}, "in_equilibrium_with": ["O₂ gas at 1000 K and 1 bar", "solid Li₂SeO₃ (structure by analogy)", "solid Li₁₀Zn₄O₉ from the Materials Project"]}, "capture_of_a_carrier": {"charge_before": -1, "captures": "hole", "zero_phonon_line_eV": 3.27, "relaxation_energy_eV": null, "mean_phonon_energy_meV": null, "huang_rhys_factor": null, "classical_barrier_to_nonradiative_capture_eV": null, "emission_peak_if_radiative_eV": null, "emission_width_at_300_K_eV": null}}, "ground_state": {"method": "r²SCAN", "program": "our DFT code", "energy_above_hull_meV_per_atom": 0, "magnetic_order": "none"}, "notes_on_the_results": {"notes": ["Aligned by the mean electrostatic potential, HSE06's valence-band top lies 0.88 eV below r²SCAN's, and its conduction-band bottom 0.49 eV above r²SCAN's, whose gap is 3.44 eV with the supercell's settings. Unless it is said below, a deep level stays put while those edges move, so its depth changes by that edge's shift.", "The formation energies and levels are from single points in our DFT code with r²SCAN, at the same k-point, on the structures that VASP relaxed: the perfect cell's and the defect's at charges of +1, 0 and −1. The elements' energies are our DFT code's too, as the chemical potentials are. The structures, the spins, the orbitals that decide which states count and the relaxation that follows a capture are VASP's. So are r²SCAN's own gap and band edges above, and the energy by which the perfect crystal traps a carrier, which therefore compares only roughly with the energies here.", "The level (+1/−1) takes more than one electron at once, but there the charge 0 lies 0.08 eV higher, so near that a negative U isn't shown.", "At a charge of +1, it has 5 O at 1.96 to 2.06 Å, where Li had 5 O at 1.93 to 2.05 Å. At a charge of −1, it has 5 O at 1.89 to 2.26 Å, where Li had 5 O at 1.93 to 2.05 Å, and lies 0.3 Å off the site, and one O atom has moved 0.9 Å off its site.", "At a charge of −1 the defect can capture a hole from the valence-band top, which frees 3.27 eV. The energy that the atoms then give to phonons is too sensitive to the small forces that were left on the initial structure, so it isn't given, and nor is what follows from it. Any error in HSE06's gap passes into these energies. This capture is at the level (0/−1), 3.27 eV above the valence-band top and 1.53 eV below the conduction-band bottom. That isn't among the levels above, since the state at a charge of 0 misses being stable by 0.08 eV where it comes nearest. In that state, with one unpaired electron and 70% of the atoms' spin on two O and one Se, it has 5 O at 1.95 to 2.12 Å, where Li had 5 O at 1.93 to 2.05 Å. The hole is taken from its band's edge, though by this method it first traps itself in this crystal, by 0.94 eV, which would lower the zero-phonon line by as much.", "O₂ is taken as no richer than at 1000 K and 1 bar, and all else is at 0 K. With the Fermi level less than 1.21 eV above the valence-band top its energy is below zero, so it would form until it had pushed the Fermi level back.", "Only the nearest neighbours are listed, so longer bonds may be left out. HSE06 often makes so wide a gap too narrow, by a few tenths of an eV or, in the widest, by over 2 eV, so levels may lie further from one edge or both than is given, and one just inside the true gap may be missed. The edges' error also passes into the formation energies of charged states, and of those with a shallow or localised carrier.", "The remaining notes are on the crystal's structure and ground state.", "Learned potentials relaxed some other structures of this formula and put them higher, and DFT didn't calculate them, so one may still be lower."]}, "run_times": {"this_property": ["Our DFT code, r²SCAN single point (20 atoms, 48 k-points): 14 s on 4 vCPUs (Intel Xeon Platinum 8175M).", "Our DFT code, HSE06 single point with band energies (20 atoms, 30 k-points, bands at 2 k-points): 23 s on 16 vCPUs (AMD EPYC).", "Our DFT code, r²SCAN single point with band energies (20 atoms, 108 k-points, bands at 4 k-points): 7 s on 4 vCPUs (AMD EPYC).", "Our DFT code, r²SCAN DFPT Γ-point phonons, permittivity and Born charges with their ground state (20 atoms, 48 k-points, further k-points of its own for the field's response): 25 s on 16 vCPUs (AMD EPYC).", "pydefect, finite-size charge corrections, 12 runs: 2 to 3 s each on 4 vCPUs (AMD EPYC), summing to 33 s.", "Our DFT code, r²SCAN single point, 4 runs (80 atoms, 1 k-point): from 19 s to 39 s (spin-polarised) on 4 vCPUs (Intel Xeon), summing to 1.7 min.", "Its runs, timed or not, include those on the perfect crystal, and any on an element, but not those behind its hull of competing phases."]}}